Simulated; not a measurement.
{"formula": "Pd6CuAg2", "space_group": "Fmmm", "property": "relaxed structure and formation energy", "method": {"name": "r²SCAN", "program": "dft", "known_error": "On alloys and other crystals with few anions or none in our tests, it missed measured formation enthalpies by 0.05 eV per atom and volumes by 1.5% on average. Its competing phases and elements may have used any of our builds. Put on one zero, their energies agreed within 0.13 meV per atom in nine of ten, but about one magnetic run in fifty ended in another state."}, "notes": ["A learned potential took the relaxation's first steps, and DFT finished it. No distortion of lower symmetry was looked for, except any that an order of spins or orbitals brings, so the crystal may be unstable against one.", "The hull is built from a list of measured and predicted phases of these elements, in the same method. Most of those were relaxed by a learned potential and then loosely by DFT, which in a few left the potential's cell as it was.", "In our tests the cohesive energies of 22 transition metals missed by 0.4 eV per atom on average, and a compound carries its elements' errors in proportion.", "The states at the Fermi level are averaged over about 0.1 eV.", "A label such as Pd1 counts that element's sites, in the structure's order.", "The formation energy is relative to fcc Pd (ferromagnetic in r²SCAN, unlike the real metal; the moments lower that metal by about 10 meV per Pd atom), fcc Cu and fcc Ag.", "Our list of phases has no other structure of this formula, so none was compared."], "values": {"formation_energy_eV_per_atom": -0.032, "energy_above_hull_meV_per_atom": 30, "cohesive_energy_eV_per_atom": 3.84, "band_gap_eV": 0.0, "states_at_fermi_level_per_eV_per_atom": 0.76, "unenhanced_sommerfeld_coefficient_mJ_per_K2_per_mol_of_atoms": 1.79, "density_g_per_cm3": 11.25, "volume_Å3_per_atom": 15.06, "magnetic_order": "none", "dimensions_of_bonding": 3, "is_polar": false, "nearest_neighbours_Å": {"Cu–Ag": 2.72, "Pd–Pd": 2.73}, "neighbours": {"Pd1": "8 Pd (4 at 2.73, 2 at 2.78 and 2 at 2.80 Å), 2 Ag at 2.74 Å and 2 Cu at 2.77 Å [cuboctahedron]", "Pd2": "8 Pd at 2.73 to 2.81 Å, 1 Cu at 2.78 Å and 3 Ag (2 at 2.79 and 1 at 2.84 Å) [cuboctahedron]", "Cu": "4 Ag at 2.72 Å and 8 Pd (4 at 2.77 and 4 at 2.78 Å) [cuboctahedron]", "Ag": "2 Cu at 2.72 Å, 8 Pd (2 at 2.74, 4 at 2.79 and 2 at 2.84 Å) and 2 Ag at 2.81 Å [cuboctahedron]"}, "shortest_distances_of_other_pairs_Å": {"Cu–Cu": 3.88}, "lowest_mixture_of_other_formulas": [{"formula": "PdAg", "space_group": "R-3m", "share_of_atoms": 0.444, "formation_energy_eV_per_atom": -0.076, "structure_is_from": "the Materials Project"}, {"formula": "Pd", "share_of_atoms": 0.333}, {"formula": "PdCu", "space_group": "Pm-3m", "share_of_atoms": 0.222, "formation_energy_eV_per_atom": -0.124, "structure_is_from": "the Materials Project"}], "energy_above_that_mixture_meV_per_atom": 30}, "structure": {"cell": {"a": 3.878, "b": 11.676, "c": 11.97}, "sites": [["Pd", "8i", 0, 0, 0.3345], ["Pd", "16m", 0, 0.1648, 0.1673], ["Cu", "4a", 0, 0, 0], ["Ag", "8h", 0, 0.3373, 0]], "relaxed_in": "r²SCAN", "before_relaxation": {"source": "a calculated one from the Alexandria database", "space_group": "Fmmm", "cell": {"a": 3.936, "b": 11.805, "c": 12.104}, "sites": [["Pd", "8i", 0, 0, 0.3342], ["Pd", "16m", 0, 0.1648, 0.1677], ["Cu", "4a", 0, 0, 0], ["Ag", "8h", 0, 0.3371, 0]]}}, "notes_on_the_results": {"notes": ["No lower state came from starting with parallel spins."]}, "run_times": {"relaxation_and_ground_state": ["The learned potential PET-MAD, first guess at the structure, which DFT may not use (9 atoms): 10 s on 4 vCPUs (Intel Xeon).", "r²SCAN single point, 5 runs (9 atoms): from 15 s (225 k-points, spin-polarised, light settings) to 38 s (81 k-points, spin-polarised) on 4 vCPUs (Intel Xeon), summing to 2.0 min.", "r²SCAN relaxation, 2 runs (9 atoms): 8 s (375 k-points, 6 steps) and 14 s (648 k-points, 4 steps) on 16 vCPUs.", "r²SCAN single point with band energies (9 atoms, 375 k-points, bands at 259 k-points): 10 s on 16 vCPUs (AMD EPYC).", "Together these used 17 vCPU-minutes."]}}